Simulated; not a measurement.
{"formula": "EuIr2Ge2", "space_group": "I4/mmm", "property": "relaxed structure and formation energy", "method": {"name": "r²SCAN", "program": "our DFT code", "known_error": "On alloys and other crystals with few anions or none in our tests, it missed measured formation enthalpies by 0.05 eV per atom and volumes by 1.5% on average. Its competing phases and elements may have used one too. Put on one zero, their energies agreed within 0.13 meV per atom in nine of ten, but about one magnetic run in fifty ended in another state."}, "notes": ["A learned potential took the relaxation's first steps, and DFT finished it. No distortion of lower symmetry was looked for, except any that an order of spins or orbitals brings, so the crystal may be unstable against one.", "The values with spin–orbit coupling rest on a further run, with no atom moved and the spins started along c. All the others leave it out. In our tests on six compounds, our DFT code and VASP differed by 0.01 eV per atom on average in the coupling's effect on the formation energy.", "The hull is built from a list of measured and predicted phases of these elements, in the same method. Most of those were relaxed by a learned potential and then loosely by DFT, which in a few left the potential's cell as it was.", "In our tests the cohesive energies of 22 transition metals missed by 0.4 eV per atom on average, and a compound carries its elements' errors in proportion.", "The states at the Fermi level are averaged over about 0.1 eV.", "The formation energy is relative to distorted bcc Eu (antiferromagnetic in r²SCAN), fcc Ir and diamond Ge.", "r²SCAN puts Eu's filled 4f levels too high, which narrows the gap of a compound of divalent Eu or closes it, and its volume can be 5% too small.", "r²SCAN can choose the wrong magnetic order in a metal."], "caution": "Some of these results are doubtful; see the notes after them.", "values": {"formation_energy_eV_per_atom": -0.778, "energy_above_hull_meV_per_atom": 0, "cohesive_energy_eV_per_atom": 5.62, "band_gap_eV": 0.0, "states_at_fermi_level_per_eV_per_atom": 0.47, "unenhanced_sommerfeld_coefficient_mJ_per_K2_per_mol_of_atoms": 1.1, "density_g_per_cm3": 12.34, "volume_Å3_per_atom": 18.34, "magnetic_order": "ferromagnetic", "kind_of_order_is_decided_in_this_method": false, "net_moment_μB_per_formula_unit": 6.95, "formation_energy_with_spin_orbit_eV_per_atom": -0.763, "band_gap_with_spin_orbit_eV": 0.0, "states_at_fermi_level_with_spin_orbit_per_eV_per_atom": 0.59, "dimensions_of_bonding": 3, "is_polar": false, "nearest_neighbours_Å": {"Ir–Ge": 2.46, "Eu–Ge": 3.24}, "neighbours": {"Eu": "8 Ge at 3.24 Å and 8 Ir at 3.36 Å", "Ir": "4 Ge at 2.46 Å, 4 Ir at 2.95 Å and 4 Eu at 3.36 Å", "Ge": "4 Ir at 2.46 Å, 1 Ge at 2.66 Å and 4 Eu at 3.24 Å"}, "lowest_mixture_of_other_formulas": [{"formula": "EuIr3Ge2", "space_group": "P6/mmm", "share_of_atoms": 0.436, "formation_energy_eV_per_atom": -0.607, "structure_is_by_analogy": true}, {"formula": "Eu2Ir3Ge5", "space_group": "Ibam", "share_of_atoms": 0.364, "formation_energy_eV_per_atom": -0.698, "structure_is_by_analogy": true}, {"formula": "Eu3Ir4Ge4", "space_group": "I-43m", "share_of_atoms": 0.2, "formation_energy_eV_per_atom": -0.763, "structure_is_from": "the Materials Project"}], "energy_above_that_mixture_meV_per_atom": -107}, "structure": {"cell": {"a": 4.175, "c": 10.524}, "sites": [["Eu", "2a", 0, 0, 0], ["Ir", "4d", 0, 0.5, 0.25], ["Ge", "4e", 0, 0, 0.3735]], "relaxed_in": "r²SCAN", "before_relaxation": {"source": "a calculated one from the Materials Project", "space_group": "I4/mmm", "cell": {"a": 4.183, "c": 10.543}, "sites": [["Eu", "2a", 0, 0, 0], ["Ir", "4d", 0, 0.5, 0.25], ["Ge", "4e", 0, 0, 0.3732]]}}, "notes_on_the_results": {"notes": ["Learned potentials relaxed some other structures of this formula and put them higher, and DFT didn't calculate them, so one may still be lower. The nearest is in space group P4/nmm, and is estimated to lie about 35 meV per atom higher.", "The relaxed crystal is itself among the listed phases, one from the Materials Project, and the Materials Project or the COD lists a sample in its space group.", "The magnetic order is undecided, since the lowest states are too close to rank with confidence."]}, "run_times": {"relaxation_and_ground_state": ["Our DFT code, r²SCAN single point, 6 runs (spin-polarised): from 10 s (5 atoms, 128 k-points) to 26 s (10 atoms, 256 k-points, light settings) on 4 vCPUs (AMD EPYC), summing to 98 s.", "Our DFT code, r²SCAN single point, 2 runs (10 atoms, spin-polarised): 13 s (486 k-points) and 14 s (288 k-points, light settings) on 16 vCPUs (AMD EPYC).", "Our DFT code, r²SCAN relaxation (5 atoms, 400 k-points, spin-polarised, 5 steps): 15 s on 4 vCPUs (AMD EPYC).", "Our DFT code, r²SCAN single point with band energies (5 atoms, 972 k-points, bands at 210 k-points, spin-polarised): 11 s on 16 vCPUs (AMD EPYC).", "Our DFT code, r²SCAN single point with density of states (5 atoms, 243 k-points, 1,944-point k-mesh for the density of states, spin-polarised): 16 s on 4 vCPUs (AMD EPYC).", "Our DFT code, r²SCAN+SOC single point with density of states (5 atoms, 243 k-points, 1,944-point k-mesh for the density of states): 37 s on 16 vCPUs (AMD EPYC).", "Together these used 29 vCPU-minutes."]}}